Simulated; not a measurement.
{"film": "NiSi", "face": "NiSi(010)", "precursor": "Ni(CH2CHCH2)Cp", "co_reactants": ["SiH3N(CH3)2"], "abbreviations": {"CpH": "cyclopentadiene, C5H6", "Cp": "cyclopentadienyl, C5H5"}, "about": "A calculated cycle of thermal atomic layer deposition (ALD), in growth on one face of the film itself, so it says nothing of nucleation on another material. Its values are calculated, and use a measurement only where they say so. The precursor and the process may never have been tried, and volatility wasn't calculated. * marks an adsorbed species, (g) a gas and (s) a solid. Formulas show which atoms are joined, and no multiple bonds.", "caveat": "In rev-vdW-DF2's tests of this slab with Cl, CO and an adatom, a finer k-mesh than the energies' moved an energy of adsorption by up to 0.01 eV (0.9%), a wider cell (where the site was the same) by 0.05 eV (3.9%), and more held layers by 0.03 eV (2.3%), where the percentages are of those energies' mean size. Large adsorbates in the wide cell also shift the top atoms sideways, by up to 0.5 Å, which those tests don't cover. ", "series": ["Thermal ALD on NiSi(010) with SiH3N(CH3)2, in which the metal's precursor changes", "Thermal ALD on NiSi(010) from Ni(CH2CHCH2)Cp, in which the co-reactant changes", "Thermal ALD from Ni(CH2CHCH2)Cp and SiH3N(CH3)2, in which the film or its face changes"], "conditions": "Ni(CH2CHCH2)Cp at 10 Pa for 2 s, then SiH3N(CH3)2 at 100 Pa for 10 s, each followed by 5 s in vacuum.", "method": {"slab": "The slab was cut from the crystal at rev-vdW-DF2's lattice (a = 5.156, b = 3.364, c = 5.600 Å), and is 6.7 Å thick, with its lowest 40% of atoms held and Ni and Si outermost. In rev-vdW-DF2 its surface energy is 16% above that of the lowest face that was tried, (111), at chemical potentials midway between those of the film's equilibria with its two neighbouring solids.", "dft": "Plane-wave PAW DFT in our DFT code. Each adsorbed fragment and each step was calculated alone on a slab about 11 to 14 Å wide. Learned potentials proposed poses and paths, and rev-vdW-DF2 gave the structures and the adsorbates' harmonic vibrations. r²SCAN+rVV10, optB88-vdW and RPBE are single points on those. optB88-vdW is close kin to rev-vdW-DF2, so their agreement shows little. RPBE has no dispersion, and can leave a molecule unbound on those structures, which acts as a false barrier to its landing, so its kinetics means little for bulky precursors.", "network": "The steps were listed by rule: the loss of each ligand, the scissions of small fragments, chosen transfers of H and of ligands, and the ways to volatile products. A step outside that list may be faster. A metal complex or silane that any of our cycles doses is taken only in the pose in which it lands, even where a step makes it on the face. Some have a form that is lower by 0.2 to about 2 eV, so such a step can be far too slow. A larger ligand breaks down only by the one or two routes that a rough search with the learned potential PET-MAD found easiest, and takes H in one order. That choice matters: for one Ru precursor, adding other cycles' carbon fragments cut the growth 7 to 600 times, and the precursor's own deposition thousands of times.", "rates": "Harmonic transition-state theory, on the adsorbates' own modes less a saddle's lowest, with those under 50 cm⁻¹ raised to that, and ideal gases with their full entropy. There's no tunnelling, and equivalent paths count once. Diffusion and a molecule's landing in its adsorbed state are assumed to have no barrier. An atom joins or leaves a solid, with no barrier, as a bare adatom. On a flat face a lone one usually lies well above the solid, so the last ligand may leave more easily at a real step or island. A metal atom can also do so with one of the face's O, as at a kink, and in a further run with one halogen. Either can give etching, which may or may not be real. Where DFT's layers of a compound film's own elements, or of Al or Zn, gather into islands, atoms also pass straight between those and the solids, which can speed etching as well as growth, though a step's values are a lone adatom's. Other atoms first have to leave theirs.", "simulation": "Our own mean-field rate equations, with 15 sites a nm² and nothing fitted to measurements, ran from the clean face for up to 100 cycles. Residues can go on building up for thousands, so even a growth that isn't marked as still changing may later fall, or stop. By-products never return, one with a metal, Si or B but no C or H leaves no faster than its vapour pressure in that functional allows (where it isn't also a reactant, and the calculated solids and 100 Pa of O2 can make it up; RPBE's is often many powers of ten above the others', and can give false etching), and the face keeps its structure. In a cycle, residues stay on top and block the face, and a solid that their chemical potentials favour is only noted. The precursor was also run by itself, on the steps that all its cycles on this face share, and once more with its metal's carbides, nitrides, oxides and phosphides free to grow and one atomic layer of the film within reach. Any carbon of its own can also become graphite, with no barrier, in a third such run, and in no other. In those three its own O, and its N except on a nitride, are crowded as its other fragments are. No other solid has a surface of its own, so the model can miss the growth of an oxide that ends a real window. The cycles ended sooner only where they repeated exactly, or were very slow to integrate. Any others are marked as still changing if their deposit varied by over 5% plus 0.005 atoms a nm² in the last 30, unless they swing. A swing's mean can depend on the time steps. The metal and each calculated compound of the film's two elements can grow, with no barrier to nucleation or to mixing, though a bare metal atom reaches a compound only through its pure solid, and one atomic layer of the earlier film can react in each cycle, or in the whole of a reactant's run by itself. Many windows rest on that depth. Si or B that nothing takes up stays adsorbed, so its dose limits itself by assumption. Bare foreign adatoms that are under 1e-20 a site name no solid, unless the face also holds islands of them, or bare carbon chains.", "crowding": "A fragment's binding weakens as in DFT's layers of it, or of one with the same two or more atoms other than H, and steeply beyond the densest, which a small cell can make too sharp for a large ligand. Any other, and NH3, is raised by the layer's spreading pressure times its van der Waals footprint, and if it's volatile by at most its binding. Any attraction in DFT's layers is left out, unless single atoms gather into islands. A gas with a calculated vapour pressure counts as volatile above 1e-4 Pa, a sharp switch that can itself start or stop the growth. Only this cycle's own layers lend their curves, so another cycle on this face may crowd the same fragment differently. A molecule that may lie on top of the layer takes almost no room, so one that evaporates slowly can pile up past a layer. A metal complex's saddle is raised as its reactants are, and any other by the mean of its two sides. There are no hydrogen bonds between unlike species, so NH3 and H2O are hindered too much. In 5678 of our rev-vdW-DF2 calculations of a fragment or a saddle in a layer of another, made after this rule was chosen, the mean rise was 0.52 eV, and 0.80 eV by this rule, whose mean error was 0.50 eV (77% of the rises' mean size). 40% of those layers were of O, CO, Cl or F, and 75% on pure metals. A full layer can jam, since a step's products need their whole size in it, which can give a false lack of growth. Growth can be very sensitive to those sizes: making one residue 7% smaller cut one cycle's a hundredfold, and giving fragments that differ only in H their own sizes, in place of one, moved some onsets by over 200 K, in several functionals alike. The model also assumes that H crowds only H, that bare metal atoms crowd only each other, that a co-reactant's own O, N, halogen, Si, B, Al or Zn species crowd only each other (but for O beside a halide or oxide precursor), and that all the rest crowd each other. In DFT's layers those groups do crowd each other. The assumption stands in for a real layer's defects and for reactions on top of it, so the groups' amounts can add up to more than a real face holds. One further run has a single group. Where a layer was calculated in two cells, and its lone fragment binds more strongly in the wider one than in the narrower, that gain is left out, as is any smaller repulsion."}, "checks_against_measurements": ["This model missed our pass mark against published processes (70% of each outcome right, and temperatures within 50 K, better than guessing their median and 75% in order). So did an earlier version, whose cases guided its changes. It ran at its own doses, on flat faces, and is fitted to no case, but wasn't built blind to any. Growth counted, self-limited or not, at any temperature that the paper tried, unless one foreign solid stayed favoured. The figures are rev-vdW-DF2's. Its new cases are too few for a pass. Of 6 processes that grew the metal, it grew it in 3, but all of those are just old cases with one more dose. In 6 that grew an oxide or a nitride, it grew no metal, but nothing else either. For 7 precursors, its temperatures of decomposition were a mean 219 K from the published ones (42% of the absolute temperature; +162 K with its sign), or 120 K (23%; +40 K) if their carbon can become graphite, against 85 K for guessing their median. Many of the published ones are only upper bounds, and one is disputed. On the old cases, which are no test of the changes, it grew the metal in 19 of the 24 that did (RPBE in 4, and rev-vdW-DF2 in 2 if every adsorbate crowds every other), and wrongly in 3 of the 11 that didn't. It was off by 78 K (16%; +58 K) in 18 lowest reported temperatures of growth, against 47 K for guessing, and by 267 K (50%; +255 K) in 8 of decomposition, or 126 K (24%; +37 K) with graphite, against 86 K. Temperatures outside 50 to 650 °C count as those ends, and without graphite 9 of the 15 precursors didn't decompose below 650 °C. Most of the processes that grew the metal burn the ligands of Ru, Rh or Ir, and none confirms the model's growth from a chloride, or of a silicide or an aluminide.", "The model also missed our pass mark on published processes for Co, Cu, Ni, Pt, W and four nitrides, with no silicide or aluminide among them. They were listed beforehand, but the model was then changed after runs on closely related cycles, and a few weren't calculated. In rev-vdW-DF2 it grew the metal in 13 of 15 that did (7 if every adsorbate crowds every other, and 4 in RPBE), though two of those were only a Cu precursor's own decomposition. The count stayed at 13 until more of nitrogen's steps were added, which made it 14, but that came after these results had been seen, so the gain is no test. It grew the metal in just 2 of 12 more that had been set aside as poorer tests. It grew a conducting nitride in 2 of 10 that did, and only from 450 °C. Of 28 that gave an oxide, another nitride or nothing, it wrongly grew the conductor in 11 (4 with that crowding), and nothing in 14. With O₂ or O₃ as the only co-reactant, all 12 processes of Co, Cu, Ni and W really gave oxides, but it gave the metal in 7. It was off by a mean 122 K (23% of the absolute temperature; +89 K with its sign) in 11 lowest reported temperatures of growth, most of all on the nitrides, against 79 K for guessing their median. In 11 temperatures of decomposition, many only bounds and none on Cu or Ni, it was off by 264 K (51%; +264 K), or 135 K (26%; +84 K) with graphite, against 66 K. Those figures count as 650 °C the 2 that didn't grow below that, and the 7 that didn't decompose (1 with graphite).", "Against the tabulated enthalpies of 26 whole reactions of 12 precursors (halides, carbonyls and RuO₄), for each molecule of precursor, the mean absolute error was 1.57 eV (47% of the mean size) in rev-vdW-DF2, 1.59 (47%) in r²SCAN+rVV10, 1.94 (57%) in optB88-vdW and 1.76 (52%) in RPBE. Every one was too far uphill in every method, so the methods' spread doesn't show this error. VASP repeated three of them in all but RPBE, and was a further 0.05 to 0.36 eV uphill (2% to 13% of the error). In rev-vdW-DF2, 93 differences between them of over 0.3 eV (5.1 on average) were 15% off, and 95% had the right sign. So rev-vdW-DF2 missed our pass mark (0.5 eV and 15%). For 3 that burn two precursors' ligands, the mean absolute error was 5.53 eV (8.9% of the mean size) in rev-vdW-DF2, 4.46 (7.1%) in r²SCAN+rVV10, 5.67 (9.1%) in optB88-vdW and 4.88 (7.8%) in RPBE. So rev-vdW-DF2 missed our pass mark (the same).", "Against 15 barriers of small molecules on Ru, Rh, Ir and NiAl, derived from measurements (three are those of functionals that match molecular beams, one of them RPBE), the mean absolute error was 0.41 eV (46% of the mean size) in rev-vdW-DF2, 0.50 (55%) in r²SCAN+rVV10, 0.35 (39%) in optB88-vdW and 0.16 (18%) in RPBE. On average rev-vdW-DF2 put the 7 from the gas 0.56 eV (77%) too low, the 5 splittings on the surface 0.29 eV (31%) too low and the 3 recombinations 0.28 eV (22%) too high. In rev-vdW-DF2, 29 differences between them of over 0.2 eV (0.87 on average) were 58% off, and 86% had the right sign. So rev-vdW-DF2 missed our pass mark (0.2 eV and 25%, with differences under 50% off and 85% right in sign). RPBE met it. Trends between faces are barely tested. No measured case had a halogen, a precursor or a large ligand, or was on Mo or a silicide.", "Against 9 binding energies of H, O and small molecules on Ru, Rh and Ir, derived from measurements, the mean absolute error was 0.33 eV (29% of the mean size) in rev-vdW-DF2, 0.49 (43%) in r²SCAN+rVV10, 0.33 (29%) in optB88-vdW and 0.29 (25%) in RPBE. In rev-vdW-DF2, all of them were too strong. RPBE's error is mostly that of NH₃ and two alkanes, which it binds too weakly or not at all. In rev-vdW-DF2, 7 differences between them of over 0.2 eV (0.61 on average) were 25% off, and 100% had the right sign. So rev-vdW-DF2 missed our pass mark (0.2 eV and 25%, with differences under 50% off and 85% right in sign). Trends between faces are barely tested. No measured case had a halogen, a precursor or a large ligand, or was on Mo or a compound."], "this_network": {"fragments": 97, "steps": {"with a saddle": 142, "with an estimated top": 2}, "layers": 18}, "how_steps_are_given": "Each functional's list is the reaction energy and the barrier (electronic, in eV), and log10 of the rate constant per second at 200, 300 and 400 °C. All are for the bare face, and count from reactants that lie apart, so crowding changes them. A rate is the constant times each reactant's coverage, and a landing's is for one site at its dose's pressure. The bonds and the prefactor are rev-vdW-DF2's, and the prefactor goes with the electronic barrier at 300 °C. The lists of fastest steps rank only scissions, chosen transfers and desorption, and not additions or most other reverse steps, which may be faster.", "cycle": {"simulation": "rev-vdW-DF2's at 100 °C", "outcome": "self-limited growth, off the film's composition, with solid SiC favoured", "its last cycle's balance for each Ni atom, to two figures, without traces but with side reactions, which an endless supply of gas can make huge": "Ni(CH2CHCH2)Cp(g) + 3 SiH3N(CH3)2(g) → NiSi2(s) + 0.99 CpH(g) + 0.96 SiH3CH2CHCH2(g) + 0.99 HN(CH3)2(g) + 2 CH3NCH2(g) + 3 H2(g)", "doubt": "For its gases to leave at 100 °C, the model's crowding has to weaken their binding: SiH3CH2CHCH2's by at least 1.1 eV. On a real face they may stay, or react in another way.", "route": "One closed route along that cycle's net flows, for one unit of NiSi2. Others run beside it, so its net reaction needn't be the balance.", "net": {"reaction": "Ni(CH2CHCH2)Cp(g) + 3 SiH3N(CH3)2(g) → NiSi2(s) + CpH(g) + SiH3CH2CHCH2(g) + 3 HN(CH3)2(g) + H2(g)", "electronic energy, and free energy at 200, 300 and 400 °C with each gas at 1 bar, in eV": {"rev-vdW-DF2": [-1.39, -2.37, -2.62, -2.86], "r²SCAN+rVV10": [-1.4, -2.38, -2.63, -2.87], "optB88-vdW": [-1.03, -2.01, -2.26, -2.5], "RPBE": [-1.53, -2.51, -2.76, -3.0]}, "agreement": "The functionals agree on the sign at 300 °C, where they differ by up to 0.50 eV, or 19% of its mean size.", "by_other_methods": {"about": "Enthalpy at 298 K, partly from measurement. The gases and the solid's free atoms are in each method, in Gaussians, with rev-vdW-DF2's vibrations. The atoms condense by their elements' measured enthalpies of sublimation (CRC Handbook, 2000), and a compound forms from its elements in rev-vdW-DF2. It has no spin–orbit coupling, whose lowering of a heavy atom would put deposition further downhill. No rate or simulation uses it. Against the tabulated enthalpies of 12 reductions of gaseous halides and oxides by H₂, the mean absolute error was 0.46 eV (20% of the mean size) in ωB97M-V, 0.55 (23%) in ωB97M(2) and 0.35 (15%) in CCSD(T). So ωB97M-V missed our pass mark (0.5 eV and 15%). On the 26 reactions by which the slabs' methods were checked, the mean absolute error was 0.72 eV (21% of the mean size) in ωB97M-V, 0.85 (25%) in ωB97M(2) and 0.32 (9.4%) in CCSD(T). On the 3 that burn ligands, the mean absolute error was 1.68 eV (2.7% of the mean size) in ωB97M-V, 1.68 (2.7%) in ωB97M(2) and 0.32 (2.1%) in CCSD(T) (on the 1 that gave a value). No scored case had Rh or Ir. The double hybrid ωB97M(2) can break down on Ni and Co complexes: it gives 4.0 eV for Ni(CO)4 → Ni + 4 CO, over twice CCSD(T)'s 1.9. No scored case had Co.", "enthalpy_at_25_°C_eV": {"CCSD(T)": -0.89, "ωB97M-V": -1.74, "ωB97M(2)": 0.2}}}, "doses": [{"dose": "Ni(CH2CHCH2)Cp", "sum": "Ni(CH2CHCH2)Cp(g) + 3 Si* + H* → NiSi2(s) + CpH(g) + SiCH2CHCH2*", "steps": [{"step": "Ni(CH2CHCH2)Cp(g) → Ni(CH2CHCH2)(Cp)*", "rev-vdW-DF2": [-2.67, 0.0, 3.8, 3.8, 3.7], "r²SCAN+rVV10": [-3.09, 0.0, 3.8, 3.8, 3.7], "optB88-vdW": [-2.57, 0.0, 3.8, 3.8, 3.7], "RPBE": [-0.62, 0.0, 3.8, 2.9, 2.2]}, {"step": "Ni(CH2CHCH2)(Cp)* → Ni(CH2CHCH2)* + (Cp)*", "rev-vdW-DF2": [-1.76, 0.19, 10.8, 11.1, 11.4], "r²SCAN+rVV10": [-1.99, 0.25, 10.1, 10.6, 10.9], "optB88-vdW": [-1.74, 0.17, 11.0, 11.3, 11.5], "RPBE": [-1.98, 0.16, 11.1, 11.4, 11.6], "bonds_at_the_saddle": "Ni–C 2.44 Å", "log10_prefactor": 12.8}, {"step": "(Cp)* + H* → CpH*", "rev-vdW-DF2": [-0.05, 0.89, 4.3, 6.0, 7.1], "r²SCAN+rVV10": [0.06, 1.03, 2.9, 4.8, 6.1], "optB88-vdW": [-0.06, 0.88, 4.4, 6.0, 7.2], "RPBE": [-0.05, 0.88, 4.5, 6.1, 7.2], "bonds_at_the_saddle": "C–H 1.70 Å", "log10_prefactor": 13.8}, {"step": "CpH* → CpH(g)", "rev-vdW-DF2": [2.32, 2.32, -5.2, -1.1, 1.8], "r²SCAN+rVV10": [2.72, 2.72, -9.6, -4.6, -1.2], "optB88-vdW": [2.23, 2.23, -4.3, -0.3, 2.5], "RPBE": [1.05, 1.05, 8.3, 10.1, 11.4], "log10_prefactor": 19.3}, {"step": "Ni(CH2CHCH2)* → Ni* + CH2CHCH2*", "note": "Its top isn't a converged saddle, but is held where a learned potential's was.", "rev-vdW-DF2": [-0.03, 0.75, 5.2, 6.6, 7.6], "r²SCAN+rVV10": [-0.14, 0.86, 4.0, 5.6, 6.8], "optB88-vdW": [0.0, 0.67, 6.0, 7.3, 8.1], "RPBE": [0.07, 0.65, 6.2, 7.5, 8.3], "log10_prefactor": 13.2}, {"step": "CH2CHCH2* + Si* → SiCH2CHCH2*", "rev-vdW-DF2": [0.09, 0.71, 5.9, 7.4, 8.4], "r²SCAN+rVV10": [0.19, 0.95, 3.4, 5.3, 6.6], "optB88-vdW": [0.03, 0.64, 6.8, 8.1, 9.0], "RPBE": [0.09, 0.5, 8.3, 9.3, 10.0], "bonds_at_the_saddle": "C–Si 2.65 Å", "log10_prefactor": 13.7}, {"step": "Ni* → Ni(s)", "reaction_energy_eV": {"rev-vdW-DF2": 0.43, "r²SCAN+rVV10": 0.46, "optB88-vdW": 0.39, "RPBE": 0.47}}, {"step": "1/2 Ni(s) + Si* → 1/2 NiSi2(s)", "times": "2", "reaction_energy_eV": {"rev-vdW-DF2": -0.22, "r²SCAN+rVV10": -0.22, "optB88-vdW": -0.22, "RPBE": -0.21}}]}, {"dose": "SiH3N(CH3)2", "sum": "3 SiH3N(CH3)2(g) + SiCH2CHCH2* → SiH3CH2CHCH2(g) + 3 HN(CH3)2(g) + H2(g) + 3 Si* + H*", "steps": [{"step": "SiH3N(CH3)2(g) → SiH3N(CH3)2*", "times": "3", "rev-vdW-DF2": [-1.71, 0.0, 5.0, 4.9, 4.9], "r²SCAN+rVV10": [-2.05, 0.0, 5.0, 4.9, 4.9], "optB88-vdW": [-1.55, 0.0, 5.0, 4.9, 4.9], "RPBE": [-0.4, 0.0, 2.9, 2.3, 1.9]}, {"step": "SiH3N(CH3)2* → SiH2N(CH3)2* + H*", "times": "3", "rev-vdW-DF2": [-0.72, 0.03, 13.0, 13.1, 13.1], "r²SCAN+rVV10": [-0.83, 0.04, 13.0, 13.0, 13.1], "optB88-vdW": [-0.73, 0.04, 13.0, 13.0, 13.1], "RPBE": [-0.72, 0.08, 12.6, 12.7, 12.8], "bonds_at_the_saddle": "Si–H 2.42 Å", "log10_prefactor": 13.3}, {"step": "SiH2N(CH3)2* → SiHN(CH3)2* + H*", "times": "3", "rev-vdW-DF2": [-0.42, 0.18, 11.9, 12.2, 12.4], "r²SCAN+rVV10": [-0.53, 0.17, 12.1, 12.3, 12.5], "optB88-vdW": [-0.46, 0.18, 11.9, 12.2, 12.4], "RPBE": [-0.43, 0.2, 11.8, 12.1, 12.3], "bonds_at_the_saddle": "Si–H 2.54 Å", "log10_prefactor": 13.8}, {"step": "SiHN(CH3)2* → N(CH3)2* + SiH*", "times": "3", "rev-vdW-DF2": [0.15, 0.31, 10.5, 11.0, 11.4], "r²SCAN+rVV10": [0.18, 0.35, 10.0, 10.6, 11.1], "optB88-vdW": [0.17, 0.31, 10.5, 11.0, 11.4], "RPBE": [0.16, 0.22, 11.4, 11.7, 12.0], "bonds_at_the_saddle": "N–Si 2.67 Å", "log10_prefactor": 13.7}, {"step": "SiH* → Si* + H*", "times": "3", "rev-vdW-DF2": [-0.1, 0.12, 11.7, 11.8, 12.0], "r²SCAN+rVV10": [-0.2, 0.1, 11.9, 12.0, 12.1], "optB88-vdW": [-0.05, 0.16, 11.3, 11.5, 11.7], "RPBE": [-0.04, 0.22, 10.6, 10.9, 11.2], "bonds_at_the_saddle": "Si–H 1.96 Å", "log10_prefactor": 12.9}, {"step": "SiCH2CHCH2* + H* → SiHCH2CHCH2*", "rev-vdW-DF2": [0.0, 0.57, 7.7, 8.6, 9.3], "r²SCAN+rVV10": [0.06, 0.67, 6.6, 7.7, 8.5], "optB88-vdW": [-0.05, 0.6, 7.3, 8.3, 9.0], "RPBE": [-0.07, 0.56, 7.7, 8.6, 9.3], "bonds_at_the_saddle": "Si–H 1.82 Å", "log10_prefactor": 13.6}, {"step": "SiHCH2CHCH2* + H* → SiH2CH2CHCH2*", "rev-vdW-DF2": [0.18, 0.42, 8.8, 9.6, 10.1], "r²SCAN+rVV10": [0.28, 0.53, 7.6, 8.6, 9.2], "optB88-vdW": [0.22, 0.49, 8.1, 9.0, 9.6], "RPBE": [0.21, 0.45, 8.5, 9.3, 9.9], "bonds_at_the_saddle": "Si–H 2.52 Å", "log10_prefactor": 13.3}, {"step": "SiH2CH2CHCH2* + H* → SiH3CH2CHCH2*", "rev-vdW-DF2": [0.35, 0.47, 8.7, 9.6, 10.1], "r²SCAN+rVV10": [0.43, 0.61, 7.3, 8.4, 9.1], "optB88-vdW": [0.37, 0.49, 8.5, 9.4, 10.0], "RPBE": [0.3, 0.44, 9.1, 9.8, 10.4], "bonds_at_the_saddle": "Si–H 2.32 Å", "log10_prefactor": 13.7}, {"step": "SiH3CH2CHCH2* → SiH3CH2CHCH2(g)", "rev-vdW-DF2": [2.68, 2.68, -8.5, -3.5, 0.0], "r²SCAN+rVV10": [3.19, 3.19, -13.9, -8.0, -3.8], "optB88-vdW": [2.5, 2.5, -6.5, -1.9, 1.3], "RPBE": [1.39, 1.39, 5.3, 7.9, 9.7], "log10_prefactor": 20.1}, {"step": "N(CH3)2* + H* → HN(CH3)2*", "times": "3", "rev-vdW-DF2": [0.21, 0.81, 5.0, 6.5, 7.5], "r²SCAN+rVV10": [0.3, 0.9, 4.1, 5.7, 6.8], "optB88-vdW": [0.24, 0.85, 4.7, 6.2, 7.3], "RPBE": [0.01, 0.71, 6.2, 7.4, 8.3], "bonds_at_the_saddle": "N–H 1.48 Å", "log10_prefactor": 13.6}, {"step": "HN(CH3)2* → HN(CH3)2(g)", "times": "3", "rev-vdW-DF2": [1.45, 1.45, 2.8, 5.3, 7.0], "r²SCAN+rVV10": [1.68, 1.68, 0.4, 3.3, 5.3], "optB88-vdW": [1.45, 1.45, 2.8, 5.3, 7.0], "RPBE": [0.55, 0.55, 12.4, 13.1, 13.1], "log10_prefactor": 18.0}, {"step": "2 H* → H2*", "rev-vdW-DF2": [0.8, 1.15, 1.7, 3.8, 5.2], "r²SCAN+rVV10": [1.01, 1.35, -0.4, 2.0, 3.7], "optB88-vdW": [0.84, 1.24, 0.8, 3.0, 4.6], "RPBE": [0.77, 1.17, 1.5, 3.6, 5.1], "bonds_at_the_saddle": "H–H 1.38 Å", "log10_prefactor": 13.9}, {"step": "H2* → H2(g)", "rev-vdW-DF2": [0.1, 0.1, 13.0, 13.1, 13.1], "r²SCAN+rVV10": [0.2, 0.2, 13.0, 13.1, 13.1], "optB88-vdW": [0.05, 0.05, 13.0, 13.1, 13.1], "RPBE": [-0.11, 0.0, 13.0, 13.1, 13.1], "log10_prefactor": 13.9}]}]}, "competing_reactions": {"fastest_steps_of_each_reactant_and_ligand": {"Ni(CH2CHCH2)(Cp)*": [{"step": "Ni(CH2CHCH2)(Cp)* → Ni(Cp)* + CH2CHCH2*", "rev-vdW-DF2": [-1.55, 0.01, 12.4, 12.5, 12.5], "r²SCAN+rVV10": [-1.79, 0.03, 12.2, 12.3, 12.3], "optB88-vdW": [-1.48, 0.02, 12.4, 12.4, 12.4], "RPBE": [-1.71, 0.03, 12.3, 12.3, 12.4], "bonds_at_the_saddle": "Ni–C 2.14 Å", "log10_prefactor": 12.6}, {"step": "Ni(CH2CHCH2)(Cp)* → Ni(CH2CHCH2)* + (Cp)*", "values": "as above"}, {"step": "Ni(CH2CHCH2)(Cp)* → Ni(CH2CHCH)(Cp)* + H*", "rev-vdW-DF2": [-0.61, 5.1, 6.5, 7.5], "r²SCAN+rVV10": [-0.8, 0.96, 4.5, 6.1, 7.2], "optB88-vdW": [-0.57, 0.86, 5.6, 6.9, 7.9], "RPBE": [-0.58, 0.82, 6.0, 7.2, 8.2], "bonds_at_the_saddle": "C–H 1.49 Å", "log10_prefactor": 14.5}, {"step": "Ni(CH2CHCH2)(Cp)* → Ni(CH2CHCH2)Cp(g)", "rev-vdW-DF2": [2.67, 2.67, -9.0, -4.1, -0.7], "r²SCAN+rVV10": [3.09, 3.09, -13.6, -7.9, -3.9], "optB88-vdW": [2.57, 2.57, -7.9, -3.2, 0.1], "RPBE": [0.62, 0.62, 12.8, 13.1, 13.1], "log10_prefactor": 19.3}], "SiH3N(CH3)2*": [{"step": "SiH3N(CH3)2* → SiH2N(CH3)2* + H*", "values": "as above"}, {"step": "SiH3N(CH3)2* → N(CH3)2* + SiH3*", "rev-vdW-DF2": [-0.11, 0.44, 9.5, 10.3, 10.9], "r²SCAN+rVV10": [-0.1, 0.47, 9.2, 10.1, 10.7], "optB88-vdW": [-0.2, 0.35, 10.4, 11.1, 11.5], "RPBE": [-0.17, 0.31, 10.8, 11.4, 11.8], "bonds_at_the_saddle": "N–Si 3.06 Å", "log10_prefactor": 14.1}, {"step": "SiH3N(CH3)2* → SiH3N(CH3)2(g)", "rev-vdW-DF2": [1.71, 1.71, 1.1, 4.2, 6.4], "r²SCAN+rVV10": [2.05, 2.05, -2.5, 1.3, 3.9], "optB88-vdW": [1.55, 1.55, 2.8, 5.6, 7.6], "RPBE": [0.4, 0.4, 13.0, 13.1, 13.1], "log10_prefactor": 19.3}], "CH2CHCH2*": [{"step": "CH2CHCH2* → CH2CHCH* + H*", "rev-vdW-DF2": [0.11, 0.71, 6.5, 7.6, 8.4], "r²SCAN+rVV10": [0.05, 0.76, 5.9, 7.2, 8.0], "optB88-vdW": [0.09, 0.76, 5.9, 7.2, 8.1], "RPBE": [0.17, 0.8, 5.5, 6.8, 7.7], "bonds_at_the_saddle": "C–H 1.73 Å", "log10_prefactor": 13.8}], "(Cp)*": [{"step": "(Cp)* → CHCHCHCHCH*", "rev-vdW-DF2": [0.39, 1.22, 0.6, 2.7, 4.3], "r²SCAN+rVV10": [0.46, 1.29, -0.2, 2.1, 3.8], "optB88-vdW": [0.3, 1.26, 0.2, 2.4, 4.0], "RPBE": [0.48, 1.32, -0.5, 1.9, 3.6], "bonds_at_the_saddle": "C–C 2.10 Å", "log10_prefactor": 13.5}, {"step": "(Cp)* → cyclo[CCHCHCHCH]* + H*", "rev-vdW-DF2": [0.31, 1.56, -0.6, 2.1, 3.9], "r²SCAN+rVV10": [0.28, 1.74, -2.5, 0.5, 2.6], "optB88-vdW": [0.25, 1.51, 0.0, 2.5, 4.3], "RPBE": [0.3, 1.42, 0.9, 3.3, 5.0], "bonds_at_the_saddle": "C–H 1.56 Å", "log10_prefactor": 15.8}]}, "the_precursor_alone": {"about": "One dose and purge of the precursor on the clean face at 400 °C, in rev-vdW-DF2's simulation.", "gases_given_off_less_taken_up_per_nm2": {"C2H2(g)": 43, "Ni(CH2CHCH2)Cp(g)": -37, "CpH(g)": 36, "H2(g)": 16, "C2H4(g)": 4.4, "CH3CHCH2(g)": 0.54, "CH2CHCCH(g)": 0.27}, "left_on_each_nm2": {"Ni*": 7.0, "CHCHCHC*": 4.0, "C2*": 0.14}, "one_of_its_routes": "Ni(CH2CHCH2)Cp(g) → Ni* + CpH(g) + 3/2 C2H2(g) + 1/2 H2(g)", "steps": [{"step": "Ni(CH2CHCH2)Cp(g) → Ni(CH2CHCH2)(Cp)*", "values": "as above"}, {"step": "Ni(CH2CHCH2)(Cp)* → Ni(Cp)* + CH2CHCH2*", "values": "as above"}, {"step": "CH2CHCH2* → CH2CHCH* + H*", "values": "as above"}, {"step": "CH2CHCH* → CHCHCH* + H*", "rev-vdW-DF2": [0.12, 1.03, 4.0, 5.7, 6.9], "r²SCAN+rVV10": [0.06, 1.09, 3.4, 5.2, 6.5], "optB88-vdW": [0.13, 1.01, 4.2, 5.9, 7.1], "RPBE": [0.14, 0.97, 4.6, 6.2, 7.4], "bonds_at_the_saddle": "C–H 1.59 Å", "log10_prefactor": 14.8}, {"step": "CHCHCH* → C2H2* + CH*", "rev-vdW-DF2": [-0.1, 0.92, 3.7, 5.4, 6.5], "r²SCAN+rVV10": [-0.22, 0.98, 3.1, 4.9, 6.1], "optB88-vdW": [-0.13, 0.94, 3.5, 5.2, 6.4], "RPBE": [-0.09, 0.97, 3.2, 4.9, 6.1], "bonds_at_the_saddle": "C–C 2.10 Å", "log10_prefactor": 13.4}, {"step": "CH* → C* + H*", "times": "1/2", "rev-vdW-DF2": [0.46, 0.96, 3.9, 5.5, 6.7], "r²SCAN+rVV10": [0.38, 1.01, 3.4, 5.1, 6.3], "optB88-vdW": [0.47, 1.04, 3.1, 4.9, 6.1], "RPBE": [0.55, 1.08, 2.7, 4.5, 5.8], "bonds_at_the_saddle": "C–H 1.78 Å", "log10_prefactor": 14.0}, {"step": "Ni(Cp)* + H* → Ni* + CpH*", "note": "Its top is the highest of several saddles.", "rev-vdW-DF2": [-0.29, 0.87, 3.7, 5.3, 6.4], "r²SCAN+rVV10": [-0.28, 0.99, 2.4, 4.2, 5.5], "optB88-vdW": [-0.32, 0.94, 2.9, 4.6, 5.8], "RPBE": [-0.25, 0.86, 3.8, 5.4, 6.5], "bonds_at_the_saddle": "Ni–C 2.03 Å, C–H 1.43 Å", "log10_prefactor": 12.9}, {"step": "CpH* → CpH(g)", "values": "as above"}, {"step": "CH* + C* → CHC*", "times": "1/2", "rev-vdW-DF2": [0.16, 0.99, 2.4, 4.2, 5.5], "r²SCAN+rVV10": [0.34, 1.16, 0.6, 2.7, 4.3], "optB88-vdW": [0.18, 1.04, 1.9, 3.8, 5.2], "RPBE": [0.11, 0.99, 2.4, 4.2, 5.5], "bonds_at_the_saddle": "C–C 2.25 Å", "log10_prefactor": 12.9}, {"step": "CHC* + H* → C2H2*", "times": "1/2", "rev-vdW-DF2": [-0.63, 0.82, 4.8, 6.3, 7.3], "r²SCAN+rVV10": [-0.63, 0.92, 3.8, 5.5, 6.6], "optB88-vdW": [-0.65, 0.9, 4.1, 5.7, 6.8], "RPBE": [-0.74, 0.81, 5.0, 6.5, 7.5], "bonds_at_the_saddle": "C–H 1.59 Å", "log10_prefactor": 13.6}, {"step": "C2H2* → C2H2(g)", "times": "3/2", "rev-vdW-DF2": [2.76, 2.76, -11.5, -6.5, -3.0], "r²SCAN+rVV10": [3.11, 3.11, -15.3, -9.6, -5.7], "optB88-vdW": [2.69, 2.69, -10.7, -5.9, -2.5], "RPBE": [2.14, 2.14, -4.9, -1.1, 1.6], "log10_prefactor": 17.8}, {"step": "2 H* → H2*", "times": "1/2", "values": "as above"}, {"step": "H2* → H2(g)", "times": "1/2", "values": "as above"}]}, "by_thermodynamics": {"about": "Each reactant's most favourable overall reaction by itself or with the film, whatever its rate, among the calculated solids and this network's gases, by rev-vdW-DF2's free energy at 300 °C.", "Ni(CH2CHCH2)Cp": {"reaction": "17 NiSi(s) + Ni(CH2CHCH2)Cp(g) → 9 Ni2Si(s) + 8 SiC(s) + 5 H2(g)", "electronic energy, and free energy at 200, 300 and 400 °C with each gas at 1 bar, in eV": {"rev-vdW-DF2": [-3.74, -6.49, -6.87, -7.23], "r²SCAN+rVV10": [-4.73, -7.48, -7.86, -8.22], "optB88-vdW": [-4.34, -7.09, -7.47, -7.83], "RPBE": [-1.29, -4.03, -4.41, -4.77]}, "agreement": "The functionals agree on the sign at 300 °C, where they differ by up to 3.45 eV, or 52% of its mean size."}, "SiH3N(CH3)2": {"reaction": "7/2 NiSi(s) + SiH3N(CH3)2(g) → 7/4 Ni2Si(s) + 1/4 Si3N4(s) + 2 SiC(s) + 9/2 H2(g)", "electronic energy, and free energy at 200, 300 and 400 °C with each gas at 1 bar, in eV": {"rev-vdW-DF2": [-1.51, -3.78, -4.11, -4.44], "r²SCAN+rVV10": [-1.75, -4.02, -4.35, -4.69], "optB88-vdW": [-1.69, -3.96, -4.29, -4.62], "RPBE": [-0.45, -2.72, -3.05, -3.38]}, "agreement": "The functionals agree on the sign at 300 °C, where they differ by up to 1.30 eV, or 33% of its mean size."}}, "decomposition_in_the_gas": {"method": "Single points in Gaussian bases in our DFT code, on PBE0-D3(BJ) structures, for the single steps that a search with the learned potential OrbMol-v2 found likeliest. Saddles have transition-state theory's rates, and bonds that break without one a ceiling, from rejoining at every collision. The rates are for 10 Pa of the vapour in 100 Pa of N2, and are forward ones alone, so less is lost where the products rejoin. Surfaces, chains and routes of several steps aren't counted, and can be far faster. Against 5 measured rates of silanes' and aluminium alkyls' eliminations at high pressure, the rates were off by a mean factor of 18.1 in ωB97M-V, 19.8 in PBE0-D3(BJ) and 86.0 in r²SCAN-D4. As free-energy barriers, in ωB97M-V, 8 differences between them of over 0.2 eV (0.68 on average) were 29% off, and 100% had the right sign. So ωB97M-V missed our pass mark (tenfold, with differences under 50% off and 85% right in sign). No transition metal's rate was checked, nor the slowing at low pressure. These rates aren't in the simulation.", "Ni(CH2CHCH2)Cp": {"fastest_at_400_°C": "Ni(CH2CHCH2)Cp → NiHCp + CH2CCH2", "doubts": ["Some of these results are doubtful; see the notes after them."], "log10 of a ceiling on the calculated channels' forward rate per second at 200, 300 and 400 °C": {"ωB97M-V": [-7.3, -2.6, 0.7], "PBE0-D3(BJ)": [-8.6, -3.6, -0.2], "r²SCAN-D4": [-12.4, -6.8, -2.9], "ωB97M(2)": [-23.1, -15.6, -10.4], "CCSD(T)": [-15.0, -8.9, -4.7]}, "notes_on_the_results": {"doubts": ["The fastest channel, Ni(CH2CHCH2)Cp → NiHCp + CH2CCH2, needs a change of spin, so its real rate may be lower by many powers of ten.", "ωB97M-V's energy of Ni(CH2CHCH2)Cp → NiHCp + CH2CCH2 is 70 kJ/mol below CCSD(T)'s 337 (both electronic), so the main value is unsure.", "The energy of Ni(CH2CHCH2)Cp → NiHCp + CH2CCH2 by ωB97M(2) lies 97 kJ/mol outside the other functionals' 267 to 313 (all electronic). Either side may be wrong."]}}, "SiH3N(CH3)2": {"fastest_at_400_°C": "SiH3N(CH3)2 → SiHN(CH3)2 + H2", "log10 of the calculated channels' forward rate per second at 200, 300 and 400 °C": {"ωB97M-V": [-14.8, -9.8, -6.3], "PBE0-D3(BJ)": [-13.4, -8.7, -5.3], "r²SCAN-D4": [-12.9, -8.3, -4.9], "ωB97M(2)": [-15.8, -10.6, -7.0], "CCSD(T)": [-15.0, -10.0, -6.5]}}}}, "simulated_growth": {"about": "Simulated every 25 °C. Growth is the metal's atoms a nm² in the last cycle, and counts from 0.15. It's unlimited, as in chemical vapour deposition, if it's over 30 or if a dose of the precursor by itself still deposits over a quarter as much after 200 to 1,900 s of it, on the shared steps, which lack any traps or routes that this cycle's add. That deposit may then still be changing, by tenfold or more. What one reactant deposits otherwise is named at about that share, and etching is a net loss of the metal. Such rates assume an endless supply of gas. Self-limited growth needn't be saturated, since the cycle may clear the residues that stop a reactant by itself. A window is where growth is self-limited, the metal's share of the deposit is within 9 at.% of the film's, the precursor doesn't go on depositing with its residues, and no foreign solid is named. One is named only if it's favoured at the end of every dose (in unlimited growth, of the precursor's), among the elements and the incomplete set of compounds, nearly all binary, that were calculated. The face also has to hold over one atom a nm² of each of its foreign elements, even if only in whole ligands, so a solid may be favoured within a window too. Of several, the one that gains most for each of its atoms is named, though another may be more stable. Where the cycles swing, and no solid passes that test in all of them, one that passes it in over half of them is named. Wherever growth passed those tests as self-limited, up to five cycles were also run with the precursor's dose 100 times as long, and likewise with that of any co-reactant with Al or Zn. The precursor's part of a deposit is its metal, and that co-reactant's is all the rest. Unless that part was then under 4.5 atoms a nm², or under 7.5 times the usual growth, whole runs followed with the dose 10 and 100 times as long, and one that swings gives its mean. A rise from one length to the next is steep if each usual dose's length adds over 0.15 atoms a nm², and over a quarter of the usual growth. Growth doesn't count as self-limited where that part passes 45 atoms a nm² (80 for the precursor on a metal, with a co-reactant of Si or B, or with one of Al or Zn where the precursor alone deposits under 0.15) with or after a steep rise, even if it then levels off. Where the hundredfold dose gave under 45, but over 13.5 and over 22.5 times the usual growth, a dose 1,000 times as long was run too, which counts only if its own rise is steep. All those runs start from the clean face, which a longer dose can poison sooner, so a rise can be missed. The amounts are given up to 400 °C, and not for the further runs. All four functionals put every checked deposition from a halide, a carbonyl or RuO4 too far uphill, by about half of its enthalpy's mean size, so a lack of growth, or etching, may be false even where they agree.", "doubt": "Any metal from the precursor by itself grows at this compound face's rates, though it would soon cover the face, so such growth may be false. As the precursor lands, a ligand already lets go of much of its hold on the metal, so its binding includes that, and its first barriers aren't those of the whole molecule. Whether a search finds such a form is partly chance, and can make similar precursors' binding differ by over 2 eV. The precursor's carbon has no sink in the model's main runs, so any that stays shuts the face, and limits the growth by assumption. A lack of deposition by the precursor alone, or a window's upper end, is therefore no sign that it's stable. In the other limit, if its carbon can also become graphite with no barrier, which may be too easy, the precursor alone first goes on depositing at 175 °C in rev-vdW-DF2. Only bare C atoms and chains become graphite, so any other fragments can jam the face, and delay that by over 100 K. Growth counts as self-limited at 450 to 475 °C in RPBE, though it's unlimited at a lower temperature. Only thresholds tell the two apart, so it may still rise in step with the dose. At 125 °C in r²SCAN+rVV10 the cycles don't settle, but swing, and their mean is given. Such swings need the model's uniform layer, and may not be real. Near or below the simulated amounts of Ni*, DFT's layers rebuild the face or react, so their saturation is unsure, and a real face may go on reacting.", "rev-vdW-DF2": {"outcomes": {"50 °C": "self-limited growth, off the film's composition", "75 to 100 °C": "self-limited growth, off the film's composition, with solid SiC favoured", "125 °C": "self-limited growth, off the film's composition, with solid C favoured", "150 to 275 °C": "no growth of NiSi, with solid C favoured", "300 °C": "self-limited growth, off the film's composition, with solid C favoured", "325 to 425 °C": "no growth of NiSi, with solid C favoured", "450 to 475 °C": "self-limited growth, off the film's composition, with solid C favoured", "500 °C": "self-limited growth, off the film's composition, with solid C favoured; a dose converts or removes nearly all of the main solid within reach, so the amounts may depend on that assumed depth", "525 to 625 °C": "unlimited growth, off the film's composition, with solid C favoured", "650 °C": "unlimited growth, off the film's composition, with solid C favoured; a dose converts or removes nearly all of the main solid within reach, so the amounts may depend on that assumed depth"}, "°C": [100, 150, 200, 250, 300, 350, 400], "Ni in a cycle": [4.3, 0.017, 0.025, 0.029, 0.18, 0, 0], "Si in a cycle": [8.6, 0.033, 0.051, 0.058, 0.36, 0, 0], "Ni from the precursor alone, with no sink for its carbon": [0.0054, 0.0098, 0.016, 0.0076, 0.018, 0, 0], "Ni from the precursor alone, if its residues can form solids, and its carbon graphite, with no barrier": [0.0054, 0.047, 3.5, 6.6, 7.5, 0, 0], "atoms a nm² in a cycle with longer doses of Ni(CH2CHCH2)Cp": {"300 °C, where a longer dose's amounts are still changing": {"times as long": [1, 10, 100], "Ni": [0.18, 0.11, 0], "Si": [0.36, 0.22, 0]}}, "still_changing_in_the_last_cycle": "100 to 125, 175 to 250 and 300 to 325 °C", "earlier_cycles_that_did_grow_where_the_last_doesn't,_if_ten_or_more": {"200 °C": 20, "275 °C": 25, "325 °C": 21}, "where_the_layer_swings_from_cycle_to_cycle_so_that_the_last_ones'_mean_is_given": "450 °C", "C left in broken ligands by its first dose": [20, 23, 22, 13, 22, 18, 16]}, "r²SCAN+rVV10": {"outcomes": {"50 °C": "self-limited growth, off the film's composition", "75 to 100 °C": "self-limited growth, off the film's composition, with solid Si3N4 favoured", "125 °C": "self-limited growth, off the film's composition, with solid SiC favoured", "150 to 300 °C": "no growth of NiSi, with solid C favoured", "325 to 350 °C": "self-limited growth, off the film's composition, with solid C favoured", "375 to 475 °C": "no growth of NiSi, with solid C favoured", "500 to 525 °C": "self-limited growth, off the film's composition, with solid SiC favoured", "550 °C": "self-limited growth, off the film's composition, with solid C favoured", "575 °C": "self-limited growth, off the film's composition, with solid C favoured; a dose converts or removes nearly all of the main solid within reach, so the amounts may depend on that assumed depth", "600 °C": "unlimited growth, off the film's composition, with solid C favoured", "625 to 650 °C": "unlimited growth, off the film's composition, with solid C favoured; the precursor by itself deposits more if its residues can form Ni3C (which is unstable to its elements at 300 °C, and so stands for an impure film)"}, "°C": [100, 150, 200, 250, 300, 350, 400], "Ni in a cycle": [3.2, 0.095, 0.02, 0.026, 0.13, 0.31, 0], "Si in a cycle": [6.5, 0.19, 0.04, 0.053, 0.26, 0.62, 0], "Ni from the precursor alone, with no sink for its carbon": [0, 0.02, 0.017, 0.025, 0.025, 0.021, 0], "the same if its residues can form solids": [0, 0.021, 0.025, 0.028, 0.11, 0.0062, 0], "Ni from the precursor alone, if its residues can form solids, and its carbon graphite, with no barrier": [0, 0.013, 0.27, 3.5, 7.1, 0, 390], "atoms a nm² in a cycle with longer doses of Ni(CH2CHCH2)Cp": {"75 °C": {"times as long": [1, 10, 100], "Ni": [0.77, 4.5, 5.8], "Si": [1.5, 8.9, 9.7]}, "325 °C, where a longer dose's amounts are still changing": {"times as long": [1, 10, 100], "Ni": [0.33, 0.27, 0.025], "Si": [0.66, 0.53, 0.049]}, "350 °C, where a longer dose's amounts are still changing": {"times as long": [1, 10, 100], "Ni": [0.31, 0, 0], "Si": [0.62, 0.0076, 0]}}, "still_changing_in_the_last_cycle": "50, 150, 225 to 250 and 325 to 375 °C", "earlier_cycles_that_did_grow_where_the_last_doesn't,_if_ten_or_more": {"150 °C": 91, "250 °C": 23, "275 °C": 15, "300 °C": 18, "375 °C": 39, "400 °C": 14}, "where_the_layer_swings_from_cycle_to_cycle_so_that_the_last_ones'_mean_is_given": "125 and 500 °C", "C left in broken ligands by its first dose": [16, 22, 21, 22, 14, 26, 23]}, "optB88-vdW": {"outcomes": {"50 °C": "self-limited growth, with solid Si3N4 favoured", "75 °C": "self-limited growth, off the film's composition, with solid Si3N4 favoured; a dose converts or removes nearly all of the main solid within reach, so the amounts may depend on that assumed depth", "100 to 125 °C": "self-limited growth, off the film's composition, with solid SiC favoured", "150 to 200 °C": "self-limited growth, off the film's composition, with solid C favoured", "225 to 425 °C": "no growth of NiSi, with solid C favoured", "450 °C": "self-limited growth, off the film's composition, with solid C favoured", "475 °C": "self-limited growth, off the film's composition, with solid C favoured; a dose converts or removes nearly all of the main solid within reach, so the amounts may depend on that assumed depth", "500 to 525 °C": "unlimited growth, off the film's composition, with solid C favoured; a dose converts or removes nearly all of the main solid within reach, so the amounts may depend on that assumed depth", "550 to 650 °C": "unlimited growth, off the film's composition, with solid C favoured; a dose converts or removes nearly all of the main solid within reach, so the amounts may depend on that assumed depth; the precursor by itself deposits more if its residues can form Ni3C (which is unstable to its elements at 300 °C, and so stands for an impure film)"}, "°C": [100, 150, 200, 250, 300, 350, 400], "Ni in a cycle": [6.2, 0.57, 0.2, 0.034, 0.11, 0, 0], "Si in a cycle": [12, 1.1, 0.41, 0.067, 0.23, 0, 0], "Ni from the precursor alone, with no sink for its carbon": [0.012, 0, 0.021, 0.016, 0.044, 0.026, 0], "the same if its residues can form solids": [0.012, 0.02, 0.083, 0.033, 0.046, 0, 0], "Ni from the precursor alone, if its residues can form solids, and its carbon graphite, with no barrier": [0.012, 0.025, 0.21, 2.3, 15, 0, 470], "atoms a nm² in a cycle with longer doses of Ni(CH2CHCH2)Cp": {"200 °C, where a longer dose's amounts are still changing": {"times as long": [1, 10, 100], "Ni": [0.2, 0.55, 2.4], "Si": [0.41, 1.1, 4.8]}}, "still_changing_in_the_last_cycle": "100 to 125, 200 to 250 and 325 °C", "earlier_cycles_that_did_grow_where_the_last_doesn't,_if_ten_or_more": {"225 °C": 50, "250 °C": 22, "275 °C": 17, "300 °C": 15, "325 °C": 35}, "where_the_layer_swings_from_cycle_to_cycle_so_that_the_last_ones'_mean_is_given": "75 and 450 °C", "C left in broken ligands by its first dose": [20, 23, 22, 7.2, 15, 16, 16]}, "RPBE": {"outcomes": {"50 °C": "self-limited growth, off the film's composition", "75 °C": "self-limited growth", "100 to 150 °C": "no growth of NiSi, with solid C favoured", "175 to 325 °C": "self-limited growth, with solid C favoured", "350 to 375 °C": "unlimited growth, with solid C favoured; the precursor by itself deposits more if its residues can form Ni3C (which is unstable to its elements at 300 °C, and so stands for an impure film)", "400 °C": "unlimited growth, with solid C favoured", "425 °C": "growth; a dose converts or removes nearly all of the main solid within reach, so the amounts may depend on that assumed depth; the deposit rises steeply with a longer dose of Ni(CH2CHCH2)Cp, to several layers; the precursor by itself deposits more if its residues can form Ni3C (which is unstable to its elements at 300 °C, and so stands for an impure film)", "450 to 475 °C": "self-limited growth; a dose converts or removes nearly all of the main solid within reach, so the amounts may depend on that assumed depth", "500 to 525 °C": "unlimited growth, with solid C favoured; a dose converts or removes nearly all of the main solid within reach, so the amounts may depend on that assumed depth", "550 to 650 °C": "unlimited growth, with solid C favoured; a dose converts or removes nearly all of the main solid within reach, so the amounts may depend on that assumed depth; the precursor by itself deposits more if its residues can form Ni3C (which is unstable to its elements at 300 °C, and so stands for an impure film)"}, "°C": [100, 150, 200, 250, 300, 350, 400], "Ni in a cycle": [0.061, 0.024, 2.2, 2.8, 2.9, 4.4, 7.9], "Si in a cycle": [0.069, 0.071, 2.4, 3.0, 3.0, 4.7, 8.4], "Ni from the precursor alone, with no sink for its carbon": [0, 0.015, 0.013, 0.082, 0.29, 1.2, 2.9], "the same if its residues can form solids": [0, 0.015, -0.031, 0.12, 0.41, 1.7, 3.4], "Ni from the precursor alone, if its residues can form solids, and its carbon graphite, with no barrier": [0, 0.016, 0, 1.9, 11, 52, 160], "atoms a nm² in a cycle with longer doses of Ni(CH2CHCH2)Cp": {"275 °C, where a longer dose's amounts are still changing": {"times as long": [1, 10, 100], "Ni": [2.6, 2.2, 1.5], "Si": [2.8, 2.3, 1.6]}, "300 °C, where a longer dose's amounts are still changing": {"times as long": [1, 10, 100], "Ni": [2.9, 2.8, 0], "Si": [3.0, 2.9, 0]}}, "still_changing_in_the_last_cycle": "75 to 100 and 150 °C", "earlier_cycles_that_did_grow_where_the_last_doesn't,_if_ten_or_more": {"100 °C": 44}, "C left in broken ligands by its first dose": [16, 9.8, 5.8, 5.9, 5.3, 4.7, 2.5]}, "rev-vdW-DF2, if every adsorbate crowds every other": {"50 °C": "self-limited growth, with solid Si3N4 favoured", "75 to 100 °C": "self-limited growth, off the film's composition", "125 °C": "self-limited growth, off the film's composition, with solid SiC favoured", "150 to 175 °C": "no growth of NiSi, with solid SiC favoured", "200 to 250 °C": "no growth of NiSi, with solid C favoured", "275 °C": "self-limited growth, with solid C favoured", "300 to 325 °C": "self-limited growth, off the film's composition, with solid C favoured", "350 °C": "unlimited growth, off the film's composition, with solid C favoured", "375 to 400 °C": "self-limited growth, off the film's composition, with solid C favoured; a dose converts or removes nearly all of the main solid within reach, so the amounts may depend on that assumed depth", "425 °C": "self-limited growth, off the film's composition, with solid C favoured; a dose converts or removes nearly all of the main solid within reach, so the amounts may depend on that assumed depth; the precursor by itself deposits more if its residues can form Ni3C (which is unstable to its elements at 300 °C, and so stands for an impure film)", "450 to 525 °C": "unlimited growth, off the film's composition, with solid C favoured; a dose converts or removes nearly all of the main solid within reach, so the amounts may depend on that assumed depth; the precursor by itself deposits more if its residues can form Ni3C (which is unstable to its elements at 300 °C, and so stands for an impure film)", "550 to 625 °C": "unlimited growth, off the film's composition, with solid C favoured; the precursor by itself deposits more if its residues can form Ni3C (which is unstable to its elements at 300 °C, and so stands for an impure film)", "650 °C": "unlimited growth, off the film's composition, with solid C favoured; a dose converts or removes nearly all of the main solid within reach, so the amounts may depend on that assumed depth; the precursor by itself deposits more if its residues can form Ni3C (which is unstable to its elements at 300 °C, and so stands for an impure film)"}}, "one_simulated_cycle": {"about": "Cycle 100 of rev-vdW-DF2's simulation at 100 °C, on each nm². Only the largest amounts are given.", "doses": [{"dose": "Ni(CH2CHCH2)Cp", "gases_given_off_less_taken_up": {"Ni(CH2CHCH2)Cp(g)": -4.3, "CpH(g)": 4.2, "CH3NCH2(g)": 0.99, "SiH3CH2CHCH2(g)": 0.8, "cyclo[CH(SiH3)CHCHCHCH](g)": 0.02, "C2H4(g)": 0.011, "CH3CHCH2(g)": 0.0074}, "left_after_its_purge": {"CH2*": 7.4, "SiCH2CHCH2*": 2.6, "Si*": 2.1, "CHCHCH*": 0.82, "H*": 0.11}, "change_in_solids": {"NiSi2(s)": 4.3}}, {"dose": "SiH3N(CH3)2", "gases_given_off_less_taken_up": {"H2(g)": 13, "SiH3N(CH3)2(g)": -13, "CH3NCH2(g)": 7.5, "HN(CH3)2(g)": 4.2, "SiH3CH2CHCH2(g)": 3.3, "CH3CHCH2(g)": 0.11, "C2H4(g)": 0.029}, "left_after_its_purge": {"Si*": 14, "CH2*": 7.4, "H*": 5.7, "CH3NCH2*": 0.59, "CH3NCH*": 0.28, "CH2NCH*": 0.12}, "change_in_solids": {}}]}, "simulated_window_up_to_400_°C": {"rev-vdW-DF2": "none", "r²SCAN+rVV10": "none", "optB88-vdW": "none", "RPBE": "75 °C", "agreement": "The functionals disagree on whether there is one.", "rev-vdW-DF2, if every adsorbate crowds every other": "none", "what the precursor's own deposition leaves of each window if its carbon can also become graphite with no barrier": {"RPBE": "75 °C"}, "self-limited growth, without the window's other conditions": {"rev-vdW-DF2": "50 to 125 and 300 °C", "r²SCAN+rVV10": "50 to 125 and 325 to 350 °C", "optB88-vdW": "50 to 200 °C", "RPBE": "50 to 75 and 175 to 325 °C"}}}